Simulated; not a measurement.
{"formula": "Sc5Sb3S", "space_group": "P6_3/mcm", "property": "electron–phonon coupling and superconductivity", "method": {"name": "An attempt at harmonic phonons and their coupling to the electrons by linear response in r²SCAN, without spin–orbit coupling, and then at the isotropic Eliashberg equations, with an assumed μ* of 0.13, the conventional value (arXiv:cond-mat/9604124), which we take at the phonons' root mean square energy", "program": "dft", "known_error": "In our tests on 39 superconductors it gave 0.3 to 5.5 times the measured transition temperature, and typically 1.3 times, on 20 its λ was typically 1.5 times the value inferred from experiment, and a few metals that hardly superconduct, or don't, got transitions of up to 12 K."}, "notes": ["The DFT code relaxed the crystal again in r²SCAN, where its volume is the same. Linear response gave its harmonic phonons and their coupling to the electrons, on a mesh that stands for a supercell 12 Å wide. The electrons' smearing of 0.4 eV, with which the phonons were calculated, can hide a weak charge-density wave. For the sums over the Fermi surface, the phonons and their coupling were interpolated onto a much denser mesh."], "caution": "Some of these results are doubtful; see the notes after them.", "structure": {"cell": {"a": 8.469, "c": 6.169}, "sites": [["Sc", "4d", "1/3", "2/3", 0], ["Sc", "6g", 0.2489, 0, 0.25], ["Sb", "6g", 0.6017, 0, 0.25], ["S", "2b", 0, 0, 0]], "relaxed_in": "r²SCAN", "starting_structure": "a calculated one from the Open Quantum Materials Database"}, "values": {"electron_phonon_coupling_lambda": null, "superconducting_temperature_K": null}, "ground_state": {"method": "r²SCAN", "program": "dft", "energy_above_hull_meV_per_atom": 4, "magnetic_order": "antiferromagnetic"}, "notes_on_the_results": {"notes": ["No value is given. The ground state has moments, which a run in PBEsol didn't keep, and this calculation is of the crystal without them.", "The run's numbers follow all the same. They may be far off.", "Coupling: λ = 0.29, with 0.56 states per eV per atom at r²SCAN's Fermi level. The density of states is averaged over much less than 0.1 eV, and a mean over that range differs from it. The phonons that couple have a logarithmic mean of 16.3 meV and a root mean square of 19.2 meV, so λ⟨ω²⟩ = 107 meV². That product goes inversely as the mass of the atoms that move, so it weighs light atoms most, and compares the strength of scattering only between crystals of like masses. The highest phonon is 46.6 meV.", "Phonons under 15.3 meV give half of λ. By wavevector, the 40% of the zone that couples most strongly gives half. The three lowest of the 54 branches give 8%. By the atoms that move, Sc gives 0.15, Sb gives 0.13 and S gives 0.02.", "Transition: the isotropic Eliashberg equations give none down to 0.1 K with an assumed repulsion of μ* = 0.13, or even 0.10.", "The coupling makes the electrons 1 + λ = 1.29 times as heavy, and with that their heat capacity over the temperature is γ = 15.34 mJ/(mol K²) per formula unit. The bands alone give a plasma energy of E = 2.0 eV and a Fermi speed of v = 0.25 × 10⁶ m/s, in the mean over directions. With no isotropic transition, no gap, penetration depth or coherence length is given.", "With an eighth of the points on the mesh for the Fermi surface, λ comes out within 1%. The density of states on the mesh for the Fermi surface is 6% below the converged one, so λ is probably about as much too low. The figure that is given for the states at the Fermi level is the converged one, and not the mesh's. The phonons' own mesh wasn't refined.", "The remaining notes are on the crystal's structure and ground state.", "DFT often gives a metal weak moments that the real one lacks, so this one's may not be real."]}, "run_times": {"this_property": ["r²SCAN single point, 2 runs (18 atoms): 10 s (36 k-points) and 23 s (288 k-points) on 4 vCPUs (Intel Xeon).", "r²SCAN relaxation (18 atoms, 150 k-points, 4 steps): 10 s on 16 vCPUs (AMD EPYC).", "r²SCAN DFPT electron–phonon coupling with its ground state, Boltzmann resistivity and Eliashberg equations (18 atoms, 6×6×6 k-mesh, 2×2×2 q-mesh, 14×14×14 fine k- and q-mesh): 19 min on 60 vCPUs (Intel Xeon).", "Together these used 19 vCPU-hours."]}}